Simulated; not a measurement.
{"formula": "MgTi2O5", "space_group": "Cmcm", "property": "point defect", "of": {"defect": "N on O's site", "site": ["O", "8f", 0, 0.3137, 0.0623]}, "method": {"name": "HSE06 supercell at one k-point, with the atoms held where r²SCAN left them after a search in PBEsol, and corrected for its size", "program": "VASP 6.6.1, with our DFT code for the band gap and the permittivities, and pydefect 0.10.1 for the correction", "known_error": "Only two deep acceptors' levels were checked, which were 0.06 and 0.13 eV deeper than measured."}, "notes": ["Each charge's spin was chosen in PBEsol, at a k-point that splits degenerate levels, so a higher one may be the true one. Only the nearest neighbours are listed, so longer bonds may be left out.", "In such a compound of Ti, HSE06's gap may be too wide as well as too narrow, and the levels' depths err with it.", "The remaining notes are on the crystal's structure and ground state.", "In a wide-gap oxide of Ti, V, Nb, Ta, Mo or W, the gap in r²SCAN is typically 0 to 15% below the measured edge of absorption, by our tests."], "caution": "Some of these results are doubtful; see the notes after them.", "structure": {"cell": {"a": 3.729, "b": 9.725, "c": 10.015}, "sites": [["Mg", "4c", 0, 0.196, 0.25], ["Ti", "8f", 0, 0.1328, 0.5672], ["O", "4c", 0, 0.7832, 0.25], ["O", "8f", 0, 0.0465, 0.113], ["O", "8f", 0, 0.3137, 0.0623]], "relaxed_in": "r²SCAN", "starting_structure": "a calculated one from the Materials Project"}, "values": {"host_band_gap_eV": 4.48, "stable_charges": null, "transition_levels": [{"charges": "+3/+2", "above_valence_band_eV": 1.83, "below_conduction_band_eV": 2.65}, {"charges": "+2/-1", "above_valence_band_eV": null, "below_conduction_band_eV": null}]}, "ground_state": {"method": "r²SCAN", "program": "our DFT code", "energy_above_hull_meV_per_atom": 0, "magnetic_order": "none"}, "notes_on_the_results": {"notes": ["Charges from +3 to −1 were calculated, in a supercell of 80 atoms whose images lie 9.7 Å apart. There, at one mean-value k-point, away from Γ, VASP relaxed 19 defect structures with PBEsol, and then, with r²SCAN, the best at each charge that the defect held. A relaxation stops, often at its first step in the second functional, once it is predicted to gain under 4 meV more in the first or 8 meV in the second, and that gain is counted. One that runs out of steps may have up to 50 meV left. The size correction (after Kumagai and Oba) uses a static permittivity of 19 to 27 by axis. Of three sites it is on the one that is lowest at a charge of −1, by 0.23 and 0.25 eV in PBEsol. Its other charges were started only there, and on another site its levels may differ.", "VASP then ran HSE06 on five of the defect's structures and on the perfect cell, with the atoms held. Those are the states that were stable in r²SCAN or might become so, and the hybrid hasn't tested any other charge. The valence-band top is the perfect cell's highest level, moved by r²SCAN's step from its k-point to the true top, and the gap of 4.5 eV is HSE06's by our DFT code.", "The study in r²SCAN has these doubts. The closed shell at a charge of +1 came out unstable beside a stable open one, from whose structure it wasn't started. So a lower form or spin of it may have been missed, and its energy and levels aren't settled. The hybrid ran only on its structures, so a level beside a charge of +1 isn't settled here either.", "As the Fermi level rises through the gap, the defect's charge seems to go from +3 to +2, then −1. (+3/+2) lies 1.83 eV above the valence-band top and 2.65 eV below the conduction-band bottom. (+2/−1) isn't settled, and came out 1.92 eV above the valence-band top and 2.56 eV below the conduction-band bottom. It takes more than one electron at once (negative U), and there the charge +1 lies 0.26 eV higher and 0 lies 0.05 eV higher.", "Counting from the valence-band top, the study from r²SCAN's energies, in the same gap, has (+3/+2) at 1.70 eV; (+2/0) at 1.74 eV; (0/−1) at 1.82 eV. Not all of that study's levels are settled.", "At a charge of −1, it has 3 Ti at 1.88 to 2.07 Å and 1 Mg at 2.22 Å, where O had 3 Ti at 1.94 to 2.19 Å and 1 Mg at 2.20 Å. At a charge of +2, with one unpaired electron and 55% of the atoms' spin on one N, it has 1 O at 1.34 Å and 2 Ti at 2.01 to 2.12 Å, where O had 3 Ti at 1.94 to 2.19 Å and 1 Mg at 2.20 Å, and lies 0.8 Å off the site, and one O atom has moved 1.1 Å towards the defect's site. At a charge of +3, with two unpaired electrons and 84% of the atoms' spin on one N and one O, it has 1 O at 1.26 Å, where O had 3 Ti at 1.94 to 2.19 Å and 1 Mg at 2.20 Å, and lies 1.2 Å off the site, and one O atom has moved 1.0 Å off its site.", "At a charge of +3, HSE06 leaves a force of 1.0 eV/Å, net of any in the perfect cell, on an atom, so that state might gain up to some tenths of an eV by relaxing."]}, "run_times": {"this_property": ["Our DFT code, r²SCAN single point (16 atoms, 48 k-points): 5 s on 4 vCPUs (AMD EPYC).", "Our DFT code, HSE06 single point with band energies (16 atoms, 30 k-points, bands at 3 k-points): 40 s on 16 vCPUs (AMD EPYC).", "Our DFT code, r²SCAN single point with band energies (16 atoms, 108 k-points, bands at 4 k-points): 7 s on 4 vCPUs (AMD EPYC).", "Our DFT code, r²SCAN DFPT Γ-point phonons, permittivity and Born charges with their ground state (16 atoms, 48 k-points, further k-points of its own for the field's response): 28 s on 16 vCPUs (AMD EPYC).", "pydefect, finite-size charge corrections, 24 runs: 2 to 3 s each on 4 vCPUs (AMD EPYC), summing to 54 s.", "Its runs, timed or not, include those on the perfect crystal, and the semilocal search for the defect's structures."]}}